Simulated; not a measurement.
{"formula": "MgV2O6", "space_group": "P2_1", "property": "refractive index and optical absorption", "method": {"name": "r²SCAN by independent particles, moved to HSE06's gap, without excitons, local fields, phonons or spin–orbit coupling", "program": "dft", "known_error": "In our tests on 54 crystals with direct gaps over 1.2 eV, it missed the refractive index measured below the gap by 3% on average, while Abbe numbers were about a quarter too high, and absorption near the edge was often only half the measured."}, "notes": ["The onsets share the error of HSE06's gap. In our tests on 25 oxides of early transition metals to which it gave 2 to 4 eV, HSE06 missed the measured gap, mostly an edge of absorption, by 0.4 eV on average, and was usually too wide.", "Coordinates of k are in the reciprocal axes of the conventional cell.", "The remaining notes are on the crystal's structure and ground state.", "The gap in r²SCAN is typically 20 to 30% too narrow, by our tests."], "caution": "The crystal's structure or ground state is in some doubt; see the notes after the results.", "structure": {"cell": {"a": 5.174, "b": 4.74, "c": 8.212, "beta": 90.34}, "sites": [["Mg", "2a", 0.2333, 0, 0.2476], ["V", "2a", 0.2543, 0.6268, 0.9421], ["V", "2a", 0.2533, 0.5371, 0.4819], ["O", "2a", -0.003, 0.356, 0.5707], ["O", "2a", 0.0032, 0.3756, 0.939], ["O", "2a", 0.245, 0.7455, 0.7589], ["O", "2a", 0.2532, 0.4152, 0.2949], ["O", "2a", 0.4742, 0.8943, 0.0649], ["O", "2a", 0.4791, 0.8715, 0.4296]], "relaxed_in": "r²SCAN", "starting_structure": "a calculated one from the Materials Project"}, "values": {"refractive_index_at_long_wavelengths": 2.3, "electronic_permittivity": 5.31, "refractive_index_at_589_nm": 2.44, "refractive_index_at_589_nm_by_polarisation": {"along b": 2.29, "along c": 2.33, "along a": 2.67}, "birefringence_at_long_wavelengths": 0.296, "birefringence_at_589_nm": 0.387, "abbe_number": 12, "onset_of_direct_absorption_at_1_per_μm_eV": 3.29, "onset_above_band_gap_eV": 0.52, "onset_of_direct_absorption_at_10_per_μm_eV": 3.49, "direct_absorption_at_589_nm_per_μm": 0, "efficiency_of_an_ideal_solar_cell_0.5_μm_thick_by_direct_absorption_percent": 2.8}, "ground_state": {"method": "r²SCAN", "program": "dft", "energy_above_hull_meV_per_atom": 111, "magnetic_order": "none"}, "notes_on_the_results": {"notes": ["Every transition is moved up by 1.05 eV, which makes the least direct gap 2.77 eV, as in HSE06. That is also its band gap.", "The transition across r²SCAN's least direct gap, at the zone-boundary point k = (0, 0, 0.5), is forbidden or nearly so: its Kane energy 2|p|²/m is under 0.01 eV. The first transition at that point whose mean Kane energy is 1 eV or more lies 0.88 eV higher.", "Direct absorption that is under 1 per μm, but can still matter in a thick piece, begins at the least direct gap of 2.77 eV.", "Some polarisation reaches 1 per μm at 3.11 eV, and at 3.76 eV all of them do, a spread of 0.65 eV. The first polarisation lies along a and the last along c, 88° apart.", "Up to 10 eV, the mean ε₂, smoothed by 0.1 eV, has peaks of 7.5 at 5.4 eV and 5.3 at 8.5 eV.", "Sunlight (AM1.5G) offers 3.4 mA/cm² above the band gap of 2.77 eV, of which a film 500 nm thick on a mirror, with no reflection at its front, absorbs 1.3. With only the radiative loss of a perfect absorber with that gap, a film's efficiency would be 2.8%.", "The remaining notes are on the crystal's structure and ground state.", "The crystal lies 111 meV per atom above another structure of this formula, one built by analogy with a form of NiV₂O₆, in space group C2/c.", "Another structure of this formula, a measured one (COD 1522587) in space group C2/m, lies 98 meV per atom below the crystal."]}, "run_times": {"this_property": ["HSE06 single point with band energies (18 atoms, 48 k-points, bands at 3 k-points): 27 s on 16 vCPUs (AMD EPYC).", "r²SCAN single point with independent-particle optics (18 atoms, 90 k-points, 45-point k-mesh for the optics, 140 bands, k·p interpolation between the k-points): 69 s on 4 vCPUs (AMD EPYC).", "r²SCAN single point with independent-particle optics (18 atoms, 90 k-points, 1 k-point for the optics, 45 empty bands): 36 s on 4 vCPUs (AMD EPYC).", "Together these used 14 vCPU-minutes."]}}